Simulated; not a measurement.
{"material": "amorphous SiO₂/largely crystalline HfO₂ with an oxide layer of Mo", "family": "dipole layers between amorphous silica and largely crystalline hafnia", "design": {"dopant": "Mo", "codopant": null, "share": 50}, "added_cations_1e14_per_cm2": {"Mo": 7.26}, "method": "Learned potentials made this structure. NEP89 quenched the two films, and PET-MAD relaxed them, and then, with every mass set to 25 u, melted the middle of the stack at 5000 K, held it at 3200 K for 4.5 ps, cooled it to 1400 K in 9 ps and then to 100 K, and relaxed it. r²SCAN at 500 eV (PAW, Γ point, dipole correction) then relaxed it for up to 12 steps, towards 0.12 eV/Å. Atoms tagged 0 stayed where the potentials put them, and those tagged 2 moved as one body. The undoped stacks' and crystalline oxides' values were calculated beforehand in the DFT code, with the same PAW files. A threshold shift is the vacuum step of a blank, which is the same stack with a layer of HfO₂, less this stack's.", "check_against_measurements": "This method missed its check: for six elements, differences between mean shifts were 0.32 V off, where 0.25 was allowed and predicting no change gives 0.44. That supports a large change's direction, and not its size. The other quantities are unchecked. No measured shift was compared for Mo.", "limits": "There is no silicon channel, gate metal or fixed charge, and the layer was put at the interface by hand. The potentials have no explicit long-range electrostatics. PET-MAD's energies favour large dipoles more than r²SCAN's do, so it probably exaggerates differences between layers. The slab's free faces can set its gap. The melt's height is fixed by an assumed volume for each oxide, which the added thickness mostly repeats.", "note": "This is one small glass. Its step scatters from glass to glass by 0.6 to 1.2 V, depending on the layer, so only the mean of many is a prediction. A state's shares are as the DFT code divides it among the atoms, and another division would give other shares.", "zero_of_the_shifts": "The blank only adds HfO₂ to HfO₂, which should shift nothing, yet its vacuum step lies 0.26 ± 0.05 V from that of the stack with no layer, for an unknown cause. So the zero of these shifts is unsure by about that much, and those from the blank were mostly more negative than the measured ones. This layer's mean shift is negative from the blank and positive from the stack with no layer, so the calculation doesn't show which way it moves a threshold.", "threshold_shift_of_all_cells_V": {"mean": -0.252, "standard_error": 0.083, "cells": 124, "mean_from_the_stack_with_no_layer": 0.008}, "r2SCAN": {"vacuum_step_hafnia_less_silica_eV": -2.116, "slab_gap_eV": 1.88, "highest_filled_state_shares": {"O": 0.96, "Si": 0.0, "Hf": 0.02, "Mo": 0.02}, "lowest_empty_state_shares": {"O": 0.35, "Si": 0.0, "Hf": 0.05, "Mo": 0.6}, "threshold_shift_V": 0.557, "largest_force_left_eV_per_angstrom": 0.205, "dopants": {"Mo": {"effective_coordination_number": 4.04, "oxygen_bond_angstrom": 1.795, "share_of_its_oxygens_on_Si": 0.09, "share_of_its_oxygens_on_Hf": 0.47}}, "Si_O_Si_bridges": 46, "oxygens_on_one_Si": 4, "O_O_bonds": 0}, "structure_from_the_learned_potentials": {"cell_angstrom": [10.5, 10.5, 31.0], "elements": "O O Si O O O O Si Si O O Si O O O Si O O Si Si Si O O Si O O O Si O O Si Si O O O O O Si Si O O O Si Si O O Si O O Si O O O O O O O O O Si O Si Si O O O O Si Si O O Si O Hf O Hf O Hf Hf O O Hf Hf O O O O Hf O O O O O O O Hf O Hf O Hf O Hf O O Hf O O Hf O O O Hf O Hf O O O O O Hf O O O Hf O O O O Hf Hf O Hf Hf Hf O O O Hf O O O O O Hf O Mo O O O O O O O O O O O O O O Mo O O O O Mo Mo O O O Mo O Mo Mo Mo O", "tags": "01110100010100111001001000001100110001001010111011101010000110101111011111221112112122221122211211111212211122222222111112111212122112122221122211111111111111111111111111111111", "positions_angstrom": [[2.293, 9.936, 7.272], [7.926, 0.539, 9.881], [5.48, 7.54, 13.676], [10.034, 4.135, 13.242], [10.026, 10.475, 7.478], [9.924, 3.852, 18.228], [7.614, 9.796, 6.169], [3.198, 8.731, 6.678], [0.568, 2.601, 8.746], [3.987, 1.233, 12.793], [9.346, 1.275, 5.381], [2.374, 1.043, 13.038], [1.461, 1.271, 8.753], [9.196, 4.045, 5.512], [5.654, 2.955, 12.162], [6.104, 6.107, 9.872], [7.02, 7.479, 13.1], [6.15, 9.936, 8.324], [1.002, 10.329, 8.172], [6.903, 3.801, 11.595], [3.392, 6.002, 7.554], [3.493, 7.612, 7.831], [7.447, 4.997, 12.525], [0.441, 7.893, 5.878], [5.853, 1.203, 6.363], [0.282, 7.858, 7.519], [1.754, 5.787, 7.621], [6.083, 5.442, 6.82], [7.361, 6.85, 10.607], [5.438, 0.559, 10.785], [0.398, 6.431, 8.33], [9.341, 2.633, 6.301], [6.305, 4.526, 10.259], [3.757, 2.53, 10.314], [2.081, 8.043, 5.606], [0.166, 2.857, 7.204], [4.703, 9.292, 6.196], [3.119, 3.947, 9.804], [6.062, 10.117, 6.708], [10.09, 9.16, 5.297], [4.439, 6.55, 12.909], [6.029, 2.026, 8.824], [3.544, 6.353, 11.568], [9.2, 10.286, 6.072], [0.849, 9.541, 9.583], [1.568, 3.714, 9.375], [0.592, 10.062, 11.105], [9.614, 5.577, 7.734], [10.006, 0.735, 11.315], [4.708, 1.857, 11.456], [9.698, 2.579, 9.553], [6.267, 6.156, 8.263], [3.185, 4.836, 11.143], [4.55, 5.86, 6.353], [1.933, 0.094, 11.82], [10.116, 6.56, 5.366], [7.469, 5.895, 6.047], [5.995, 3.833, 6.824], [8.076, 2.392, 7.281], [6.372, 0.569, 9.469], [4.79, 9.026, 13.592], [9.087, 5.544, 6.158], [8.904, 1.632, 10.575], [3.85, 4.76, 8.524], [0.088, 8.714, 11.8], [2.056, 7.064, 11.691], [4.673, 6.755, 10.394], [0.413, 7.18, 11.432], [6.465, 2.39, 7.306], [8.052, 2.677, 11.436], [0.313, 6.625, 9.896], [7.916, 6.511, 12.12], [6.302, 4.635, 22.026], [8.118, 0.788, 21.61], [4.603, 0.504, 23.694], [8.095, 1.766, 25.273], [3.038, 1.906, 21.424], [1.036, 6.036, 21.658], [8.341, 0.522, 18.27], [6.341, 2.917, 25.702], [3.529, 2.323, 18.474], [6.276, 8.529, 20.224], [9.841, 4.352, 24.17], [9.84, 4.612, 22.039], [4.602, 5.754, 23.688], [9.848, 0.475, 25.647], [1.092, 0.509, 23.689], [4.597, 7.013, 25.27], [9.786, 7.103, 21.882], [6.547, 0.665, 17.595], [9.85, 8.167, 25.7], [8.098, 8.482, 23.887], [4.6, 8.481, 23.881], [6.363, 9.868, 21.973], [1.744, 0.614, 17.592], [4.596, 1.766, 25.273], [0.316, 6.654, 17.969], [4.563, 5.839, 21.575], [4.428, 9.722, 20.178], [8.034, 5.992, 21.583], [4.317, 7.328, 20.048], [1.092, 1.767, 25.272], [6.362, 8.418, 18.199], [1.092, 3.233, 23.88], [1.094, 7.017, 25.267], [1.506, 10.019, 20.049], [2.766, 4.686, 21.944], [9.84, 3.43, 20.298], [6.352, 0.476, 25.644], [4.595, 3.228, 23.878], [2.844, 5.724, 25.632], [9.848, 9.604, 24.173], [8.091, 5.759, 23.689], [2.843, 4.347, 24.168], [8.092, 3.232, 23.882], [1.086, 5.757, 23.687], [2.06, 5.127, 13.637], [2.852, 9.816, 22.043], [0.952, 4.8, 20.099], [1.213, 0.895, 21.499], [6.229, 7.101, 21.672], [2.845, 8.164, 25.698], [4.591, 4.335, 20.171], [6.383, 3.357, 20.269], [8.095, 7.435, 20.087], [6.346, 5.724, 25.646], [9.97, 9.499, 18.537], [6.345, 8.166, 25.703], [4.747, 0.774, 21.515], [6.351, 9.599, 24.176], [8.103, 0.509, 23.691], [2.654, 3.52, 19.922], [9.732, 8.545, 20.413], [6.344, 4.351, 24.172], [8.306, 1.976, 19.672], [9.843, 2.918, 25.7], [2.845, 0.475, 25.64], [8.097, 7.014, 25.274], [2.844, 2.916, 25.698], [9.553, 6.554, 12.146], [7.964, 9.942, 20.012], [1.097, 8.484, 23.876], [9.842, 5.725, 25.642], [2.848, 9.6, 24.173], [9.832, 1.894, 21.76], [4.668, 10.494, 14.788], [4.454, 9.644, 16.235], [6.503, 2.006, 21.866], [4.605, 1.804, 16.035], [6.114, 3.363, 18.047], [6.302, 0.402, 14.707], [7.825, 6.388, 16.84], [2.874, 7.26, 21.945], [2.417, 0.359, 14.524], [1.671, 2.476, 13.024], [5.545, 7.184, 15.258], [9.536, 0.827, 16.67], [0.867, 9.238, 16.165], [1.154, 7.647, 20.318], [1.018, 2.244, 19.965], [2.908, 8.532, 20.544], [5.459, 1.554, 19.767], [8.049, 4.552, 20.154], [2.686, 8.544, 18.471], [10.209, 0.393, 14.05], [0.462, 0.68, 15.512], [0.635, 5.009, 17.568], [0.965, 2.375, 15.518], [5.323, 5.853, 17.808], [2.291, 4.513, 18.049], [6.257, 7.008, 16.997], [0.508, 4.868, 15.786], [0.968, 3.918, 14.087], [5.124, 1.959, 17.726], [1.274, 9.505, 17.89], [9.834, 9.863, 21.936]]}, "structure_after_r2SCAN": {"cell_angstrom": [10.5, 10.5, 31.0], "elements": "O O Si O O O O Si Si O O Si O O O Si O O Si Si Si O O Si O O O Si O O Si Si O O O O O Si Si O O O Si Si O O Si O O Si O O O O O O O O O Si O Si Si O O O O Si Si O O Si O Hf O Hf O Hf Hf O O Hf Hf O O O O Hf O O O O O O O Hf O Hf O Hf O Hf O O Hf O O Hf O O O Hf O Hf O O O O O Hf O O O Hf O O O O Hf Hf O Hf Hf Hf O O O Hf O O O O O Hf O Mo O O O O O O O O O O O O O O Mo O O O O Mo Mo O O O Mo O Mo Mo Mo O", "tags": "01110100010100111001001000001100110001001010111011101010000110101111011111221112112122221122211211111212211122222222111112111212122112122221122211111111111111111111111111111111", "positions_angstrom": [[2.293, 9.936, 7.272], [7.94, 0.501, 9.838], [5.556, 7.336, 13.675], [9.654, 3.593, 13.798], [10.026, 10.475, 7.478], [10.118, 3.218, 18.331], [7.614, 9.796, 6.169], [3.198, 8.731, 6.678], [0.568, 2.601, 8.746], [3.952, 1.175, 12.747], [9.346, 1.275, 5.381], [2.386, 0.878, 13.069], [1.461, 1.271, 8.753], [9.196, 4.045, 5.512], [5.618, 2.921, 12.138], [6.162, 6.05, 9.873], [7.085, 7.346, 13.088], [6.15, 9.936, 8.324], [1.002, 10.329, 8.172], [6.902, 3.717, 11.576], [3.392, 6.002, 7.554], [3.493, 7.612, 7.831], [7.473, 4.892, 12.512], [0.441, 7.893, 5.878], [5.853, 1.203, 6.363], [0.282, 7.858, 7.519], [1.754, 5.787, 7.621], [6.083, 5.442, 6.82], [7.452, 6.75, 10.6], [5.449, 0.535, 10.776], [0.398, 6.431, 8.33], [9.341, 2.633, 6.301], [6.343, 4.464, 10.233], [3.739, 2.486, 10.28], [2.081, 8.043, 5.606], [0.166, 2.857, 7.204], [4.703, 9.292, 6.196], [3.121, 3.916, 9.78], [6.062, 10.117, 6.708], [10.09, 9.16, 5.297], [4.48, 6.358, 12.937], [6.029, 2.026, 8.824], [3.599, 6.279, 11.568], [9.2, 10.286, 6.072], [0.85, 9.524, 9.576], [1.565, 3.714, 9.37], [0.561, 9.959, 11.111], [9.614, 5.577, 7.734], [9.984, 0.637, 11.345], [4.682, 1.818, 11.431], [9.722, 2.536, 9.594], [6.267, 6.156, 8.263], [3.206, 4.781, 11.136], [4.55, 5.86, 6.353], [1.904, -0.068, 11.871], [10.116, 6.56, 5.366], [7.469, 5.895, 6.047], [5.995, 3.833, 6.824], [8.076, 2.392, 7.281], [6.38, 0.567, 9.46], [4.847, 8.813, 13.587], [9.087, 5.544, 6.158], [8.914, 1.559, 10.578], [3.85, 4.76, 8.524], [0.063, 8.588, 11.771], [2.119, 7.007, 11.715], [4.744, 6.704, 10.429], [0.469, 7.061, 11.452], [6.465, 2.39, 7.306], [8.031, 2.576, 11.442], [0.362, 6.565, 9.903], [7.994, 6.383, 12.109], [6.468, 4.023, 22.135], [8.273, 0.15, 21.69], [4.755, -0.119, 23.787], [8.247, 1.142, 25.366], [3.211, 1.287, 21.555], [1.194, 5.459, 21.758], [8.435, -0.066, 18.346], [6.493, 2.294, 25.795], [3.693, 1.757, 18.654], [6.392, 7.908, 20.303], [9.994, 3.728, 24.264], [9.983, 3.993, 22.15], [4.755, 5.13, 23.782], [10.0, -0.148, 25.74], [1.244, -0.114, 23.783], [4.749, 6.39, 25.363], [9.928, 6.491, 21.951], [6.68, 0.2, 17.621], [10.003, 7.543, 25.793], [8.251, 7.858, 23.98], [4.752, 7.857, 23.975], [6.537, 9.248, 22.061], [1.886, 0.187, 17.727], [4.748, 1.143, 25.366], [0.313, 6.065, 18.264], [4.713, 5.264, 21.674], [4.594, 9.131, 20.294], [8.184, 5.373, 21.678], [4.48, 6.744, 20.144], [1.245, 1.143, 25.365], [6.462, 7.824, 18.281], [1.244, 2.61, 23.974], [1.247, 6.394, 25.36], [1.72, 9.47, 20.127], [2.91, 4.067, 22.044], [9.993, 2.808, 20.417], [6.504, -0.148, 25.738], [4.747, 2.604, 23.971], [2.997, 5.101, 25.726], [10.0, 8.98, 24.267], [8.243, 5.136, 23.783], [2.996, 3.724, 24.261], [8.245, 2.609, 23.976], [1.239, 5.134, 23.78], [1.465, 4.96, 13.472], [2.98, 9.185, 22.141], [1.071, 4.222, 20.21], [1.38, 0.288, 21.604], [6.386, 6.487, 21.777], [2.998, 7.54, 25.792], [4.759, 3.77, 20.291], [6.541, 2.758, 20.386], [8.22, 6.796, 20.164], [6.498, 5.101, 25.739], [10.184, 8.956, 18.631], [6.498, 7.542, 25.797], [4.924, 0.177, 21.602], [6.503, 8.976, 24.269], [8.255, -0.115, 23.785], [2.822, 2.941, 20.057], [9.853, 7.906, 20.448], [6.496, 3.727, 24.266], [8.465, 1.355, 19.771], [9.995, 2.294, 25.793], [2.998, -0.149, 25.734], [8.249, 6.39, 25.367], [2.996, 2.292, 25.791], [9.635, 6.367, 12.173], [8.106, 9.312, 20.062], [1.25, 7.86, 23.969], [9.994, 5.102, 25.736], [3.001, 8.976, 24.266], [9.977, 1.268, 21.869], [4.677, 10.254, 14.774], [4.623, 9.405, 16.24], [6.677, 1.389, 21.99], [4.666, 1.546, 16.176], [6.242, 2.886, 18.213], [6.233, 0.368, 14.58], [7.726, 5.712, 16.851], [3.03, 6.632, 22.034], [2.569, 0.126, 14.528], [1.568, 2.251, 13.15], [5.662, 6.957, 15.245], [9.657, 0.27, 16.789], [1.101, 8.82, 16.239], [1.314, 7.092, 20.446], [1.194, 1.667, 20.115], [3.055, 7.948, 20.631], [5.65, 0.962, 19.872], [8.211, 3.932, 20.258], [2.842, 8.01, 18.562], [10.356, -0.002, 14.159], [0.59, 0.255, 15.638], [0.786, 4.472, 17.798], [1.005, 1.961, 15.662], [5.144, 5.384, 17.614], [2.466, 4.017, 18.235], [6.238, 6.503, 16.98], [0.739, 4.49, 15.997], [0.773, 3.616, 14.236], [5.266, 1.486, 17.813], [1.474, 9.052, 17.988], [9.974, 9.222, 21.992]]}, "run_times": ["melt and quench of 2 cells with the learned potential PET-MAD, 64 runs (176 atoms): 2,245 to 7,920 s each on 4 vCPUs (AMD EPYC, Intel Xeon).", "r²SCAN relaxation, 128 runs (176 atoms): 134 to 1,519 s each on 16 vCPUs (AMD EPYC, Intel Xeon).", "HSE06 single point, 4 runs (176 atoms): 613 to 1,022 s each on 16 vCPUs (AMD EPYC, Intel Xeon)."]}